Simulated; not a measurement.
{"formula": "Sr", "space_group": "Fm-3m", "property": "relaxed structure and ground state", "method": {"name": "rev-vdW-DF2", "program": "VASP 6.6.1", "in_general": "The crystal is relaxed with density functional theory in VASP, a plane-wave PAW code, using rev-vdW-DF2, a nonlocal van der Waals functional, with spin. DFT starts from a learned potential's guess (PET-MAD or PET-OMat) where that lies near the starting structure, and from the starting structure too where the guess goes far. A few collinear magnetic orders are tried wherever a moment survives, and the relaxation keeps the starting symmetry unless such an order lowers it. All this is at 0 K, for perfectly ordered crystals, without zero-point energy, spin–orbit coupling or a Hubbard U. VASP gives the energies, forces and stresses, and our own optimiser moves the atoms and the cell, with the stress corrected for the finite cutoff."}, "structure": {"cell": {"a": 5.938}, "sites": [["Sr", "4a", 0, 0, 0]], "relaxed_in": "rev-vdW-DF2", "starting_structure": "a measured one from the Crystallography Open Database", "before_relaxation": {"space_group": "Fm-3m", "cell": {"a": 6.085}, "sites": [["Sr", "4a", 0, 0, 0]]}}, "values": {"volume_Å3_per_atom": 52.33, "density_g_per_cm3": 2.78, "formation_energy_eV_per_atom": 0.0, "band_gap_eV": 0.0, "magnetic_order": "none"}, "measured": ["Measured at an unlisted temperature: a = 6.085 Å (Wyckoff, Crystal Structures, volume 1, 1963; COD 9008484). The relaxed volume is 7.1% smaller."], "notes_on_the_results": {"notes": ["Relaxed Sr: space group Fm-3m, 1 atom in the primitive cell, 52.33 Å³ per atom, 2.78 g/cm³", "Neighbours: Sr has 12 Sr at 4.20 Å [cuboctahedron].", "Formation energy: 0.000 eV per atom, from fcc Sr (space group Fm-3m).", "Magnetism: no moments survive from a start with parallel spins.", "Band gap (rev-vdW-DF2): none, or under 0.05 eV, as the valence and conduction bands touch or nearly do. They are at most 0.02 eV apart, and the search goes no further. The density of states at the Fermi level, averaged over about 0.1 eV, is 0.83 per eV per atom."]}, "run_times": {"this_calculation": ["VASP, rev-vdW-DF2 single point (1 atom, 5×5×5 k-mesh, spin-polarised, light settings): 17 s on 16 vCPUs (AMD EPYC).", "The learned potential PET-OMat, finite-difference Hessian to precondition DFT's relaxation, 3 runs (1 atom): 8 to 9 s each on 4 vCPUs (Intel Xeon), summing to 26 s.", "VASP, rev-vdW-DF2 relaxation, 3 runs (1 atom): from 27 s (1,024 k-points, 3 steps) to 43 s (13×13×13 k-mesh, 3 steps) on 16 vCPUs (AMD EPYC), summing to 1.9 min.", "VASP, rev-vdW-DF2 single point with band energies (1 atom, 1,024 k-points, bands at 85 k-points): 15 s on 16 vCPUs (AMD EPYC).", "Together these used 40 vCPU-minutes."]}}